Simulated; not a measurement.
{"formula": "Y2MnAl3", "space_group": "R-3m", "property": "magnetic ground state among collinear orders", "method": {"name": "r²SCAN", "program": "dft", "known_error": "On metals of V to Ni other than oxides and halides in our tests, it told rightly whether a magnet has a net moment or is an antiferromagnet in 82 of 96, made strong magnets' net moments 14% too large on average, and gave moments to 13 of 22 that have no magnetic order. Its competing phases and elements may have used one too. Put on one zero, their energies agreed within 0.13 meV per atom in nine of ten, but about one magnetic run in fifty ended in another state."}, "notes": ["The moments are spins alone, and a site's is that within a sphere whose radius is about 0.4 of its atom's shortest bond.", "The polarisation is averaged over about 0.1 eV.", "Moments that are too large can reverse the polarisation's sign, as they do in iron.", "In our tests r²SCAN made most magnetic metals' net moments too large, a few by over half. A weak moment can be several times too large, and even a large one may not be real."], "caution": "Some of these results are doubtful; see the notes after them.", "structure": {"cell": {"a": 5.599, "c": 13.337}, "sites": [["Y", "6c", 0, 0, 0.3745], ["Mn", "3a", 0, 0, 0], ["Al", "9d", 0.5, 0, 0.5]], "relaxed_in": "r²SCAN", "starting_structure": "a calculated one, made by putting other elements into a structure from the Materials Project or the Crystallography Open Database and relaxing it with the learned potential PET-OMat"}, "values": {"magnetic_order": "ferromagnetic", "kind_of_order_is_decided_in_this_method": true, "net_moment_μB_per_formula_unit": 3.55, "magnetisation_T": 0.34, "site_moments_μB": {"Y": -0.03, "Mn": 3.73, "Al": -0.05}, "spin_polarisation_at_fermi_level_percent": 35, "list_of_orders": [{"order": "parallel spins", "energy_meV_per_magnetic_atom": 0}, {"order": "spins opposed in 1/6 of the Mn–Mn pairs at 5.50 Å", "energy_meV_per_magnetic_atom": 10.2}, {"order": "spins opposed in 1/3 of the Mn–Mn pairs at 5.50 Å", "energy_meV_per_magnetic_atom": 53}, {"order": "spins opposed in 2/3 of the Mn–Mn pairs at 5.50 Å", "energy_meV_per_magnetic_atom": 92}, {"order": "spins opposed in all of the Mn–Mn pairs at 5.50 Å", "energy_meV_per_magnetic_atom": 205}]}, "ground_state": {"method": "r²SCAN", "program": "dft", "energy_above_hull_meV_per_atom": 0}, "notes_on_the_results": {"notes": ["By their coarse meshes of k-points, the list's energies can be several meV off.", "This is the lowest state found from five collinear starts. The list's distances and energies, per Mn, are from rougher runs with fewer k-points, on the structure relaxed from parallel spins. With the two compared states relaxed and with the full k-points, the best other state lies 6.9 meV per Mn higher. The best other state turns over less often than the simplest orders do, as with two layers up and two down, or unevenly, as with one spin in four. Against parallel spins, the lowest of the simplest lies at +45 meV per Mn with the full k-points."]}}